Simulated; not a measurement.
{"formula": "V4ZnC2Sb", "space_group": "P-6m2", "property": "plasma frequency and Fermi velocity", "method": {"name": "r²SCAN", "program": "The DFT code and BoltzTraP2 26.3.1", "known_error": "In our tests on 28 metals, its plasma frequencies missed the measured ones by 13% in the median and were mostly too high, most of all in the magnets Fe and FeSn, at 1.7 and 2.6 times the measured."}, "notes": ["BoltzTraP2 interpolated the bands from 1449 irreducible k-points. The sums over the Fermi surface are at 300 K, without spin–orbit coupling, averaged over magnetic domains. The plasma frequency is Drude's, unscreened. All electrons are taken to have one mean free path λ, which isn't calculated. Correlations that make electrons heavier are left out.", "These are the figures of the magnetic order that is given, and can change much with that order.", "The remaining notes are on the crystal's structure and ground state.", "r²SCAN can give a metal moments that are too large, or that the real one lacks, and can choose the wrong order."], "structure": {"cell": {"a": 3.045, "c": 12.72}, "sites": [["V", "2g", 0, 0, 0.3291], ["V", "2h", "1/3", "2/3", 0.166], ["Zn", "1a", 0, 0, 0], ["C", "2i", "2/3", "1/3", 0.2452], ["Sb", "1d", "1/3", "2/3", 0.5]], "relaxed_in": "r²SCAN", "starting_structure": "a calculated one from the Open Quantum Materials Database"}, "values": {"plasma_frequency_eV": 2.18, "rms_fermi_velocity_1e5_m_per_s": 2.24, "resistivity_times_mean_free_path_1e-16_ohm_m2": 25.7, "lowest_plasma_frequency_eV": 1.67, "highest_plasma_frequency_eV": 2.4, "resistivity_times_mean_free_path_along_best_axis_1e-16_ohm_m2": 21.8, "resistivity_times_mean_free_path_along_worst_axis_1e-16_ohm_m2": 39.5}, "ground_state": {"method": "r²SCAN", "program": "dft", "energy_above_hull_meV_per_atom": 123, "magnetic_order": "antiferromagnetic"}, "notes_on_the_results": {"notes": ["The plasma frequency is 2.40 eV in the ab plane and 1.67 along c, with a root mean square of 2.18. On their own k-mesh, these sums have 0.46 states per eV and atom at the Fermi level.", "The resistivity times λ is 21.8 × 10⁻¹⁶ Ω m² in the ab plane and 39.5 along c, with a harmonic mean of 25.7."]}, "run_times": {"this_property": ["r²SCAN single point with band energies, 9 runs (16 atoms, 512 k-points, spin-polarised): from 60 s (bands at 80 k-points) to 3.7 min (bands at 483 k-points) on 16 vCPUs, summing to 21 min.", "BoltzTraP2, band interpolation and Boltzmann transport, 4 runs (16 atoms, 18 bands): from 7 s (80 irreducible k-points) to 19 s (1,449 irreducible k-points) on 4 vCPUs, summing to 43 s.", "Together these used 5.7 vCPU-hours."]}}